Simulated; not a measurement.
{"formula": "AcNbVO6", "space_group": "C2", "property": "magnetic ground state among collinear orders", "method": {"name": "r²SCAN+U (U = 1 eV on V)", "program": "dft", "known_error": "On oxides and halides with a U in our tests, it told rightly whether a magnet has a net moment or is an antiferromagnet in 158 of 184, missed measured ordered moments by 0.3 μB on average, and gave an order to 10 of 11 that really have none."}, "notes": ["The moments are spins alone, and a site's is that within a sphere whose radius is about 0.4 of its atom's shortest bond.", "A label such as O3 counts that element's sites, in the structure's order.", "The values with spin–orbit coupling rest on a further run, with no atom moved and the spins started along c. All the others leave it out.", "A U can give moments to a compound with one d electron that really has none, as it does the metal SrVO₃, and VO₂, whose ions really pair."], "caution": "Some of these results are doubtful; see the notes after them.", "structure": {"cell": {"a": 5.139, "b": 9.146, "c": 5.349, "beta": 91.5}, "sites": [["Ac", "2a", 0, 0, 0], ["Nb", "2b", 0, 0.662, 0.5], ["V", "2b", 0, 0.3366, 0.5], ["O", "4c", 0.1173, 0.4979, 0.2927], ["O", "4c", 0.1866, 0.1913, 0.2901], ["O", "4c", 0.2001, 0.8107, 0.3]], "relaxed_in": "r²SCAN+U (U = 1 eV on V)", "starting_structure": "a calculated one from the Alexandria database"}, "values": {"magnetic_order": "ferromagnetic", "kind_of_order_is_decided_in_this_method": false, "net_moment_μB_per_formula_unit": 1.0, "magnetisation_T": 0.093, "site_moments_μB": {"V": 0.79, "O3": -0.03}, "with_spin_orbit": {"sizes_of_spin_moments_μB": {"V": 0.79}, "net_spin_moment_μB_per_formula_unit": 1.0}, "without_it_on_the_same_k_points": {"sizes_of_spin_moments_μB": {"V": 0.79}, "net_spin_moment_μB_per_formula_unit": 1.0}, "list_of_orders": [{"order": "parallel spins", "energy_meV_per_magnetic_atom": 0}, {"order": "spins opposed in none of the V–V pairs at 5.14 Å, none at 5.25 Å and all at 5.35 Å", "energy_meV_per_magnetic_atom": 0.2}, {"order": "spins opposed in none of the V–V pairs at 5.14 Å, all at 5.25 Å and all at 5.35 Å", "energy_meV_per_magnetic_atom": 0.7}, {"order": "spins opposed in all of the V–V pairs at 5.14 Å, half at 5.25 Å and none at 5.35 Å", "energy_meV_per_magnetic_atom": 0.8}]}, "ground_state": {"method": "r²SCAN+U", "program": "dft", "energy_above_hull_meV_per_atom": 41}, "notes_on_the_results": {"notes": ["By their coarse meshes of k-points, the list's energies can be several meV off.", "The lowest orders that were compared lie within 1 meV per magnetic atom of each other, so in this method the crystal would order only below about 10 K, if at all, unless other pairs of spins couple more strongly.", "The magnetic order is undecided, since the lowest states are too close to rank with confidence. One of them has opposed spins and no net moment, and the values are for another.", "This is the lowest state found from seven collinear starts. The list's distances and energies, per V, are from rougher runs with fewer k-points, on the structure relaxed from parallel spins. With the full k-points, and relaxed only where that promised a gain, the best other state lies 0.2 meV per V higher. The gap depends on the order: in r²SCAN+U and on the same k-points, another state, with opposed spins and no net moment, has a gap that is 0.08 eV wider. The list leaves out further states, from +0.8 up.", "The electrons with a U may settle in several states, and this is the lowest that a search found in this cell."]}}